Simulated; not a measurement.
{"formula": "BiMnSbO6", "space_group": "P-31c", "property": "relaxed structure and formation energy", "method": {"name": "r²SCAN+U (U = 1.7 eV on Mn)", "program": "dft", "known_error": "On oxides and halides with a U in our tests, it missed measured formation enthalpies by 0.03 eV per atom and volumes by 1% on average. Its competing phases and elements may have used any of our builds. Put on one zero, their energies agreed within 0.13 meV per atom in nine of ten, but about one magnetic run in fifty ended in another state."}, "notes": ["A learned potential took the relaxation's first steps, and DFT finished it. No distortion of lower symmetry was looked for, except any that an order of spins or orbitals brings, so the crystal may be unstable against one.", "The values with spin–orbit coupling rest on a further run, with no atom moved and the spins started along c. All the others leave it out. In our tests on four compounds of Pb, formation energies lay 0.12 eV per atom below measured enthalpies on average without the coupling, and 0.03 below with it.", "The hull is built from a list of measured and predicted phases of these elements, in the same method. Most of those were relaxed by a learned potential and then loosely by DFT, which in a few left the potential's cell as it was.", "The energies of the metals with a U, and of O₂, F₂ and Cl₂, each have a shift that is fitted to measured formation enthalpies.", "Our list of phases has no other structure of this formula, so none was compared.", "Its gap is called direct or indirect in the zone of the magnetic cell, which is twice as large as the crystal's primitive cell and folds its bands.", "In our tests on oxides, the gap in r²SCAN with a U missed measured ones by 0.5 eV on average, and was about as often too wide as too narrow.", "With spin–orbit coupling a gap in r²SCAN+U is usually too narrow, so it needn't be nearer the real one than the gap without.", "r²SCAN+U can choose the wrong magnetic order, or give one to a crystal that really has none."], "caution": "Some of these results are doubtful; see the notes after them.", "structure": {"cell": {"a": 5.138, "c": 9.971}, "sites": [["Bi", "2b", 0, 0, 0], ["Mn", "2c", "1/3", "2/3", 0.25], ["Sb", "2d", "2/3", "1/3", 0.25], ["O", "12i", 0.0112, 0.3765, 0.1426]], "relaxed_in": "r²SCAN+U (U = 1.7 eV on Mn)", "before_relaxation": {"source": "a guess, made by putting other elements into another crystal's structure, and relaxing or resizing it with learned potentials", "space_group": "P-31c", "cell": {"a": 5.132, "c": 9.925}, "sites": [["Bi", "2b", 0, 0, 0], ["Mn", "2c", "1/3", "2/3", 0.25], ["Sb", "2d", "2/3", "1/3", 0.25], ["O", "12i", 0.0123, 0.3766, 0.1423]]}}, "values": {"formation_energy_eV_per_atom": -1.695, "energy_above_hull_meV_per_atom": 0, "band_gap_eV": 1.65, "gap_is_direct": false, "least_direct_gap_eV": 1.8, "density_g_per_cm3": 7.02, "volume_Å3_per_atom": 12.66, "magnetic_order": "antiferromagnetic", "kind_of_order_is_decided_in_this_method": true, "net_moment_μB_per_formula_unit": 0.0, "formation_energy_with_spin_orbit_eV_per_atom": -1.63, "band_gap_with_spin_orbit_eV": 1.5, "dimensions_of_bonding": 3, "is_polar": false, "nearest_neighbours_Å": {"Mn–O": 1.91, "Sb–O": 1.98, "Bi–O": 2.38}, "neighbours": {"Bi": "6 O at 2.38 Å [BiO₆ octahedron]", "Mn": "6 O at 1.91 Å [MnO₆ octahedron, angles 83 to 95°]", "Sb": "6 O at 1.98 Å [SbO₆ octahedron, angles 79 to 95°]", "O": "1 Mn at 1.91 Å, 1 Sb at 1.98 Å (Mn–O–Sb 99°) and 1 Bi at 2.38 Å"}, "shortest_distances_of_other_pairs_Å": {"Mn–Sb": 2.97, "Bi–Mn": 3.87, "Bi–Sb": 3.87}, "lowest_mixture_of_other_formulas": [{"formula": "BiSbO4", "space_group": "C2/c", "share_of_atoms": 0.667, "formation_energy_eV_per_atom": -1.614, "structure_is_from": "the Materials Project"}, {"formula": "MnO2", "space_group": "P4_2/mnm", "share_of_atoms": 0.333, "formation_energy_eV_per_atom": -1.836, "structure_is_from": "the Materials Project"}], "energy_above_that_mixture_meV_per_atom": -7}, "notes_on_the_results": {"notes": ["Through its 6 O, Bi shares corners with 6 Mn and 6 Sb. Through its 6 O, Mn shares edges with 3 Sb, and corners with 6 Bi. Through its 6 O, Sb shares edges with 3 Mn, and corners with 6 Bi.", "The formation energy is relative to rhombohedral Bi, Mn's fitted energy, rhombohedral Sb and O₂'s fitted energy.", "The relaxed crystal is itself among the listed phases, one built by analogy with a form of BiMnTeO₆.", "Occupations of the d shells' natural orbitals, out of 1 for each spin, with U = 1.7 eV on Mn: Mn, majority 0.99 × 3, 0.49 × 2 and minority 0.32 × 2, 0.13 × 2, 0.11.", "Its band edges weren't searched for again with spin–orbit coupling, so its gap with that may be too wide."]}, "run_times": {"relaxation_and_ground_state": ["The learned potential PET-OMat, first guess at the structure, which DFT may not use (18 atoms): 9 s on 4 vCPUs (AMD EPYC).", "r²SCAN+U single point, 5 runs (18 atoms, spin-polarised): from 9 s (48 k-points, light settings) to 20 s (100 k-points, light settings) on 4 vCPUs (AMD EPYC), summing to 80 s.", "r²SCAN+U single point, 6 runs (spin-polarised): from 10 s (36 atoms, 24 k-points, light settings) to 41 s (36 atoms, 128 k-points) on 16 vCPUs (AMD EPYC), summing to 1.8 min.", "r²SCAN+U relaxation (18 atoms, 48 k-points, spin-polarised, 5 steps): 10 s on 16 vCPUs (AMD EPYC).", "r²SCAN+U single point (18 atoms, 48 k-points, light settings): 8 s on 4 vCPUs (AMD EPYC).", "r²SCAN+U single point with band energies, 3 runs (36 atoms, spin-polarised): from 20 s (16 k-points, bands at 13 k-points) to 90 s (128 k-points, bands at 74 k-points) on 16 vCPUs (AMD EPYC), summing to 2.6 min.", "r²SCAN+U+SOC single point with band energies (36 atoms, 16 k-points, bands at 13 k-points): 4.6 min on 16 vCPUs (AMD EPYC).", "Together these used 2.6 vCPU-hours."]}}